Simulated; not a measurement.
{"formula": "CoRuGaGe", "space_group": "F-43m", "property": "band gap", "method": {"name": "HSE06, without phonons or spin–orbit coupling", "program": "dft", "known_error": "In our tests HSE06 closed several narrow gaps, of up to 0.3 eV, and an optical one of 0.75 eV. A zero can also be false where the real crystal has a lower symmetry."}, "notes": ["The remaining notes are on the crystal's structure and ground state.", "r²SCAN puts the magnetic metals Cr, Fe and Co too low in energy beside many of their compounds, so one that has been made can seem unstable, most of all where that element is among its competing phases.", "r²SCAN can give a metal moments that are too large, or that the real one lacks, and can choose the wrong order."], "caution": "The crystal's structure or ground state is in some doubt; see the notes after the results.", "values": {"band_gap_eV": 0.0}, "structure": {"cell": {"a": 5.893}, "sites": [["Co", "4a", 0, 0, 0], ["Ru", "4b", 0.5, 0.5, 0.5], ["Ga", "4c", 0.25, 0.25, 0.25], ["Ge", "4d", 0.75, 0.75, 0.75]], "relaxed_in": "r²SCAN", "starting_structure": "a calculated one from the Alexandria database"}, "ground_state": {"method": "r²SCAN", "program": "dft", "energy_above_hull_meV_per_atom": 138, "band_gap_eV": 0.0, "magnetic_order": "antiferromagnetic"}, "notes_on_the_results": {"notes": ["The remaining notes are on the crystal's structure and ground state.", "In its magnetic order, a distortion strains the crystal by up to 0.4%, which is averaged out in the structure that is given."]}, "run_times": {"this_property": ["HSE06 single point with band energies (8 atoms, 245 k-points, bands at 11 k-points, spin-polarised): 55 s on 16 vCPUs (AMD EPYC).", "HSE06 single point (8 atoms, 245 k-points, spin-polarised): 29 s on 16 vCPUs (AMD EPYC).", "Together these used 22 vCPU-minutes."]}}